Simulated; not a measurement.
{"formula": "Zn2GaPN4", "space_group": "I-4", "property": "point defect", "of": {"defect": "interstitial H"}, "method": {"name": "HSE06 supercell at one k-point, with the atoms held where r²SCAN left them after a search in PBEsol, and corrected for its size", "program": "VASP 6.6.1, with our DFT code for the band gap and the permittivities, and pydefect 0.10.1 for the correction", "known_error": "Hydrogen's levels were 0.09 eV from measured ones on average in eight semiconductors, though in wide gaps it came out deep where a shallow state is also seen."}, "notes": ["Charges from +1 to −1 were calculated, in a supercell of 80 atoms whose images lie 9.6 Å apart. There, at one mean-value k-point, away from Γ, VASP relaxed eleven defect structures with PBEsol, and then, with r²SCAN, the best at each charge that the defect held. A relaxation stops, often at its first step in the second functional, once it is predicted to gain under 4 meV more in the first or 8 meV in the second, and that gain is counted. One that runs out of steps may have up to 50 meV left. The size correction (after Kumagai and Oba) uses a static permittivity of 9.9 to 10.0 by axis.", "Only its likeliest places were calculated, so a lower one may have been missed. Only the nearest neighbours are listed, so longer bonds may be left out.", "The remaining notes are on the crystal's structure and ground state.", "The gap in r²SCAN is typically 20 to 30% too narrow, by our tests."], "caution": "Some of these results are doubtful; see the notes after them.", "values": {"host_band_gap_eV": 3.88, "stable_charges": [1, -1], "transition_levels": [{"charges": "+1/-1", "above_valence_band_eV": 3.09, "below_conduction_band_eV": 0.79}]}, "structure": {"cell": {"a": 4.471, "c": 8.479}, "sites": [["Zn", "2a", 0, 0, 0], ["Zn", "2c", 0, 0.5, 0.25], ["Ga", "2b", 0, 0, 0.5], ["P", "2d", 0, 0.5, 0.75], ["N", "8g", 0.2047, 0.7216, 0.6363]], "relaxed_in": "r²SCAN", "starting_structure": "a calculated one from the Alexandria database"}, "ground_state": {"method": "r²SCAN", "program": "our DFT code", "energy_above_hull_meV_per_atom": 12, "magnetic_order": "none"}, "notes_on_the_results": {"notes": ["VASP then ran HSE06 on three of the defect's structures and on the perfect cell, with the atoms held. Those are the states that were stable in r²SCAN or might become so, and the hybrid hasn't tested any other charge. The valence-band top is the perfect cell's highest level, moved by r²SCAN's step from its k-point to the true top, and the gap of 3.9 eV is HSE06's by our DFT code.", "As the Fermi level rises through the gap, the defect's charge goes from +1 to −1. (+1/−1) lies 3.09 eV above the valence-band top and 0.79 eV below the conduction-band bottom. It takes more than one electron at once (negative U), and there the charge 0 lies 0.75 eV higher by a hydrogen-like estimate.", "Counting from the valence-band top, the study from r²SCAN's energies, in the same gap, has (+1/−1) at 3.03 eV.", "At a charge of +1, it has 1 N at 1.04 Å. At a charge of −1, it has 2 Zn at 1.67 to 1.78 Å and 1 Ga at 1.70 Å.", "HSE06 often makes so wide a gap too narrow, by a few tenths of an eV or, in the widest, by over 2 eV, so levels may lie further from one edge or both than is given, and one just inside the true gap may be missed.", "The remaining notes are on the crystal's structure and ground state.", "The crystal lies 12 meV per atom above another structure of this formula, one from our own calculations in space group Pc."]}, "run_times": {"this_property": ["Our DFT code, r²SCAN single point (8 atoms, 5×5×5 k-mesh): 6 s on 4 vCPUs (AMD EPYC).", "Our DFT code, HSE06 single point with band energies (8 atoms, 5×5×5 k-mesh, bands at 3 k-points): 32 s on 16 vCPUs (AMD EPYC).", "Our DFT code, r²SCAN single point with band energies (8 atoms, 245 k-points, bands at 4 k-points): 9 s on 4 vCPUs (AMD EPYC).", "Our DFT code, r²SCAN DFPT Γ-point phonons, permittivity and Born charges with their ground state (8 atoms, 5×5×5 k-mesh, further k-points of its own for the field's response): 9 s on 16 vCPUs (AMD EPYC).", "pydefect, finite-size charge corrections, 16 runs: 2 to 4 s each on 4 vCPUs (AMD EPYC), summing to 41 s.", "Its runs, timed or not, include those on the perfect crystal, and the semilocal search for the defect's structures."]}}